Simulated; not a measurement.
{"formula": "K3PaPu2Te6", "space_group": "C2/m", "property": "magnetic ground state among collinear orders", "method": {"name": "r²SCAN+rVV10", "program": "dft", "known_error": "On compounds of Ce, Yb and the actinides in our tests, it told rightly whether a magnet has a net moment or is an antiferromagnet in 29 of 41, and gave moments to 30 of 43 that have no magnetic order."}, "notes": ["The moments are spins alone, and a site's is that within a sphere whose radius is about 0.4 of its atom's shortest bond.", "A label such as Te1 counts that element's sites, in the structure's order.", "The values with spin–orbit coupling rest on a further run, with no atom moved and the spins started along c. All the others leave it out. A small change in an actinide's spin doesn't show that the coupling matters little.", "The polarisation is averaged over about 0.1 eV.", "Few compounds of Pa have been made, so a missing competing phase is likelier than usual.", "A partly filled 5f shell has several states in r²SCAN, and a calculation can end in one that is up to 0.1 eV per atom above the lowest, with another gap and another ranking of the magnetic orders. In our tests, r²SCAN's volumes for metals with moments on uranium, plutonium or americium ran from 6% too small to 15% too large.", "The moments on protactinium and plutonium are the spins alone, without the orbital moment, which opposes the spin and is usually as large or larger. The real moments on protactinium and plutonium, and their order, may be quite different, and in many such metals they vanish. With five 5f electrons plutonium's real moment is about 1 μB at most, and with six it is zero, so a larger spin here doesn't mean a larger real moment.", "r²SCAN+rVV10 can give a metal moments that are too large, or that the real one lacks, and can choose the wrong order."], "caution": "Some of these results are doubtful; see the notes after them.", "structure": {"cell": {"a": 7.95, "b": 13.734, "c": 8.487, "beta": 108.08}, "sites": [["K", "2a", 0, 0, 0], ["K", "4g", 0, 0.3308, 0], ["Pa", "2d", 0, 0.5, 0.5], ["Pu", "4h", 0, 0.1659, 0.5], ["Te", "4i", 0.2475, 0, 0.7169], ["Te", "8j", 0.2347, 0.3369, 0.7156]], "relaxed_in": "r²SCAN+rVV10", "starting_structure": "a calculated one from the Alexandria database"}, "values": {"magnetic_order": "ferromagnetic", "kind_of_order_is_decided_in_this_method": false, "net_moment_μB_per_formula_unit": 12.0, "magnetisation_T": 0.32, "site_moments_μB": {"Pa": 1.19, "Pu": 5.23, "Te1": -0.06, "Te2": -0.06}, "spin_polarisation_at_fermi_level_percent": 100, "whole_band_gap_of_the_insulating_spin_eV": 2.32, "with_spin_orbit": {"sizes_of_spin_moments_μB": {"Pa": 1.1, "Pu": 5.04}, "net_spin_moment_μB_per_formula_unit": 11.62}, "without_it_on_the_same_k_points": {"sizes_of_spin_moments_μB": {"Pa": 1.19, "Pu": 5.24}, "net_spin_moment_μB_per_formula_unit": 12.0}, "list_of_orders": [{"order": "parallel spins", "energy_meV_per_magnetic_atom": 0}, {"order": "spins opposed in none of the Pu–Pu pairs at 4.58 Å and half at 8.49 Å", "energy_meV_per_magnetic_atom": 0.2}, {"order": "spins opposed in none of the Pu–Pu pairs at 4.58 Å and all at 8.49 Å", "energy_meV_per_magnetic_atom": 4.9}, {"order": "spins opposed in 1/3 of the Pu–Pu pairs at 4.58 Å and all at 8.49 Å", "energy_meV_per_magnetic_atom": 10.0}, {"order": "spins opposed in all of the Pu–Pu pairs at 4.58 Å and none at 8.49 Å", "energy_meV_per_magnetic_atom": 29}, {"order": "Pa opposed to Pu", "energy_meV_per_magnetic_atom": 30}]}, "ground_state": {"method": "r²SCAN+rVV10", "program": "dft", "energy_above_hull_meV_per_atom": 0}, "notes_on_the_results": {"notes": ["By their coarse meshes of k-points, the list's energies can be several meV off.", "The magnetic order is undecided, since the lowest states are too close to rank with confidence. One of them has opposed spins and no net moment, and the values are for another.", "This is the lowest state found from 17 collinear starts. The list's distances and energies, per Pa or Pu atom, are from rougher runs with fewer k-points, on the structure to which parallel spins first relaxed. With the two compared states relaxed and with the full k-points, the best other state lies 0.2 meV per Pa or Pu atom higher. The list leaves out further states, from +10.5 up.", "Parallel spins gain 6.4 meV per Pa or Pu atom by a distortion that changes the crystal's symmetry, to which an opposed order led, and the comparison allows for that. Much of that gain may come from another filling of the f orbitals, and not from the atoms' moves.", "The ground state's Fermi level lies less than 0.1 eV above a gap of about 0.4 eV, with 1 electron between them for every 12 atoms. It is a half-metal, with its gap in the minority spin. DFT can miss strong correlation in the 5f bands of protactinium and plutonium, so the real states at the Fermi level may be quite different."]}}